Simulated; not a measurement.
{"formula": "Y3TaO7", "space_group": "C222_1", "property": "infrared spectrum", "method": {"name": "r²SCAN, from the harmonic vibrations at Γ and the Born charges", "program": "dft", "known_error": "In our tests of r²SCAN on 200 measured infrared and Raman lines of 41 crystals, half of the frequencies were within 1.6% and nine in ten within 7%, soft ones worst, but no intensity was compared with a measurement."}, "notes": ["By symmetry, the optical modes are 14A, seen in Raman spectra alone; and 18B1 + 15B2 + 16B3, seen in both Raman and infrared spectra.", "The lines are at their harmonic, transverse frequencies. Stability away from Γ wasn't calculated. Only some are described one by one, mostly the strongest. Intensities are areas, averaged over directions and for a mole of the formula as it's written. A relative one has the largest as 100. Brackets give the direction of the field that is absorbed. Only the main shares of the kinetic energy are given. A line with no motion named may still stretch bonds.", "The values leave out spin–orbit coupling.", "The remaining notes are on the crystal's structure and ground state.", "In a wide-gap oxide of Ti, V, Nb, Ta, Mo or W, the gap in r²SCAN is typically 0 to 15% below the measured edge of absorption, by our tests."], "caution": "Some of these results are doubtful; see the notes after them.", "values": {"infrared_active_lines": 49, "strongest_line_cm-1": 304, "its_intensity_km_per_mol": 1904, "total_intensity_km_per_mol": 12095, "highest_polar_longitudinal_frequency_cm-1": 894, "lines": [{"frequency_cm-1": 86, "symmetry": "B1 (∥ c)", "relative_intensity": 0, "raman_active": true, "kinetic_energy": "Y 57%, O 31%"}, {"frequency_cm-1": 188, "symmetry": "B3 (∥ a)", "relative_intensity": 29, "raman_active": true, "kinetic_energy": "Y 55%, O 26%, Ta 19%"}, {"frequency_cm-1": 254, "symmetry": "B1 (∥ c)", "relative_intensity": 72, "raman_active": true, "kinetic_energy": "O 80%, Y 18%"}, {"frequency_cm-1": 283, "symmetry": "B1 (∥ c)", "relative_intensity": 56, "raman_active": true, "kinetic_energy": "O 90%"}, {"frequency_cm-1": 304, "symmetry": "B2 (∥ b)", "relative_intensity": 100, "raman_active": true, "kinetic_energy": "O 64%, Y 34%"}, {"frequency_cm-1": 319, "symmetry": "B3 (∥ a)", "relative_intensity": 25, "raman_active": true, "kinetic_energy": "O 79%"}, {"frequency_cm-1": 340, "symmetry": "B3 (∥ a)", "relative_intensity": 86, "raman_active": true, "kinetic_energy": "O 78%"}, {"frequency_cm-1": 385, "symmetry": "B2 (∥ b)", "relative_intensity": 28, "raman_active": true, "kinetic_energy": "O 65%, Ta 29%"}, {"frequency_cm-1": 671, "symmetry": "B1 (∥ c)", "relative_intensity": 25, "raman_active": true, "kinetic_energy": "O 99%", "motion": "stretches Ta–O"}, {"frequency_cm-1": 893, "symmetry": "B3 (∥ a)", "relative_intensity": 0, "raman_active": true, "kinetic_energy": "O 99%", "motion": "stretches Ta–O"}], "all_absorbing_lines_cm-1": [86, 98, 99, 107, 131, 135, 141, 146, 152, 166, 182, 188, 196, 213, 223, 224, 233, 234, 254, 259, 274, 283, 289, 303, 304, 307, 319, 340, 357, 359, 380, 385, 393, 400, 412, 440, 468, 471, 482, 483, 508, 513, 577, 612, 658, 671, 682, 710, 893], "their_relative_intensities": [0, 2, 0, 0, 1, 7, 3, 20, 2, 0, 1, 29, 19, 7, 0, 0, 8, 7, 72, 0, 3, 56, 1, 0, 100, 2, 25, 86, 7, 2, 0, 28, 3, 0, 6, 7, 8, 3, 2, 14, 6, 18, 15, 13, 19, 25, 6, 0, 1]}, "structure": {"cell": {"a": 7.506, "b": 10.491, "c": 7.431}, "sites": [["Y", "4a", -0.0327, 0, 0], ["Y", "8c", 0.2328, 0.2675, 0.2579], ["Ta", "4a", 0.4982, 0, 0], ["O", "4b", 0, 0.1396, 0.25], ["O", "4b", 0, 0.4331, 0.25], ["O", "4b", 0, 0.8711, 0.25], ["O", "8c", 0.1803, 0.3717, 0.5423], ["O", "8c", 0.2046, 0.3772, 0.9755]], "relaxed_in": "r²SCAN", "starting_structure": "a measured one from the Crystallography Open Database"}, "ground_state": {"method": "r²SCAN", "program": "dft", "energy_above_hull_meV_per_atom": 0, "magnetic_order": "none"}, "notes_on_the_results": {"notes": ["The second strongest line, at 340 cm⁻¹, is 86% as strong as the strongest, so a small error could make them change places.", "The Born charges, as means over directions and each element's atoms, are 3.89 for Y, 6.67 for Ta and −2.62 for O."]}, "run_times": {"this_property": ["r²SCAN DFPT Γ-point phonons, permittivity and Born charges with their ground state (22 atoms, 36 k-points, 144-point k-mesh for the field's response in a reduced basis): 5.0 min on 16 vCPUs (AMD EPYC)."]}}